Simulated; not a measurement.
{"formula": "NaFe2F6", "space_group": "P4_2nm", "property": "band gap and magnetic moments under pressure", "method": {"name": "r²SCAN+U (U = 2.5 eV on Fe), from cells of slightly less and more volume with the shape and atoms relaxed, at 0 K", "program": "dft", "known_error": "In our tests of r²SCAN on nine mostly stiff crystals without moments, the gap's dE/d ln V was on average 1.0 eV from the measured one and its dE/dP 7 meV per GPa, though a soft crystal's error per GPa can be many times that, and those tests say nothing of a magnet's slopes."}, "notes": ["The remaining notes are on the crystal's structure and ground state.", "In our tests on five chlorides and bromides, the gap in r²SCAN with a U was up to 1.5 eV too narrow. We have tested no fluoride, whose gap may be several eV too narrow.", "r²SCAN+U can choose the wrong magnetic order, or give one to a crystal that really has none.", "With a U, an order of the d orbitals can distort a crystal far more than it really does."], "structure": {"cell": {"a": 4.818, "c": 9.644}, "sites": [["Na", "2a", 0, 0, 0], ["Fe", "2a", 0, 0, 0.3317], ["Fe", "2a", 0, 0, 0.6662], ["F", "4c", 0.1809, 0.1809, 0.5092], ["F", "4c", 0.2034, 0.2034, 0.8116], ["F", "4c", 0.2168, 0.2168, 0.1755]], "relaxed_in": "r²SCAN+U (U = 2.5 eV on Fe)", "starting_structure": "a guess, made by putting other elements into another crystal's structure, and relaxing or resizing it with learned potentials"}, "values": {"gap_slope_with_pressure_meV_per_GPa": -23.2, "gap_slope_with_log_volume_eV": 1.86, "least_direct_gap_slope_with_log_volume_eV": 2.69, "log_moment_slope_with_log_volume": 0.06, "hydrostatic_bulk_modulus_GPa": 80.3}, "ground_state": {"method": "r²SCAN+U", "program": "dft", "energy_above_hull_meV_per_atom": 2, "band_gap_eV": 1.0, "magnetic_order": "ferrimagnetic"}, "notes_on_the_results": {"notes": ["With 2% less and more volume (steps of 0.02 in ln V), and the shape and atoms relaxed, in the same magnetic order, the pressure changes by +1.68 and −1.53 GPa, which is a bulk modulus of 80.3 GPa. Each 1% of volume changes a by 0.38% and c by 0.24%.", "The r²SCAN+U gap changes by −36 meV when squeezed and by +38 meV when stretched, so dE/d ln V is 1.86 eV and dE/dP is −23.2 meV per GPa.", "The least direct gap changes by −54 meV when squeezed and by +54 meV when stretched, so its dE/d ln V is 2.69 eV and its dE/dP is −33.5 meV per GPa.", "The integral of the spin density's size, which is 0.96 μB per atom, changes by −0.13% when squeezed and by +0.13% when stretched, so d ln m/d ln V is 0.06. The net moment doesn't change.", "The remaining notes are on the crystal's structure and ground state.", "The crystal's relaxation began in space group P4_2/mnm with 18 atoms in the primitive cell, and didn't keep that symmetry.", "Against the structure on which the magnetic orders were first compared, the lowest one's relaxation shifts atoms by up to 0.10 Å."]}, "run_times": {"this_property": ["r²SCAN+U relaxation in a fixed cell, 5 runs (36 atoms, 100 k-points, spin-polarised): from 41 s (1 step) to 5.0 min (7 steps) on 16 vCPUs (Intel Xeon), summing to 14 min.", "r²SCAN+U single point (18 atoms, 192 k-points, spin-polarised): 64 s on 4 vCPUs (Intel Xeon).", "r²SCAN+U single point, 2 runs (18 atoms, 192 k-points, spin-polarised): 16 to 26 s each on 16 vCPUs (Intel Xeon).", "r²SCAN+U single point with band energies, 3 runs (18 atoms, 192 k-points, spin-polarised): from 17 s (bands at 31 k-points) to 24 s (bands at 23 k-points) on 16 vCPUs (Intel Xeon), summing to 64 s.", "Together these used 4.3 vCPU-hours."]}}